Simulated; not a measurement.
{"formula": "PbSnH2Cl8", "space_group": "C2/m", "property": "relaxed structure and formation energy", "method": {"name": "r²SCAN+rVV10", "program": "dft", "known_error": "On molecular and organic crystals with hydrogen in our tests, none with a Hubbard U, it put 14 formation energies 0.1 eV per atom below their measured enthalpies, and made volumes 5% too small, on average. Its competing phases and elements may have used any of our builds. Put on one zero, their energies agreed within 0.13 meV per atom in nine of ten, but about one magnetic run in fifty ended in another state."}, "notes": ["The values with spin–orbit coupling rest on a further run, with no atom moved. All the others leave it out. In our tests on four compounds of Pb, formation energies lay 0.12 eV per atom below measured enthalpies on average without the coupling, and 0.03 below with it.", "The hull is built from a list of measured and predicted phases of these elements, in the same method. Most of those were relaxed by a learned potential and then loosely by DFT, which in a few left the potential's cell as it was.", "Without spin–orbit coupling, which lowers free atoms of Tl, Pb, Bi and Po, the cohesive energy is too high.", "A label such as Cl1 counts that element's sites, in the structure's order.", "Through its 6 Cl, Pb shares edges with 2 Sn. Through its 6 Cl, Sn shares edges with 2 Pb.", "Our list of phases has no other structure of this formula, so none was compared.", "Without spin–orbit coupling, the gap in r²SCAN+rVV10 of a halide of Tl or Pb is typically about 10% too narrow."], "values": {"formation_energy_eV_per_atom": -1.052, "energy_above_hull_meV_per_atom": 18, "cohesive_energy_eV_per_atom": 2.86, "band_gap_eV": 3.24, "gap_is_direct": false, "least_direct_gap_eV": 3.36, "density_g_per_cm3": 3.38, "volume_Å3_per_atom": 25.05, "magnetic_order": "none", "formation_energy_with_spin_orbit_eV_per_atom": -1.024, "band_gap_with_spin_orbit_eV": 3.21, "least_direct_gap_with_spin_orbit_eV": 3.32, "dimensions_of_bonding": 1, "is_polar": false, "nearest_neighbours_Å": {"H–Cl": 1.34, "Sn–Cl": 2.4, "Pb–Cl": 2.87}, "neighbours": {"Pb": "6 Cl (4 at 2.87 and 2 at 3.02 Å) [PbCl₆ octahedron, angles 76 to 104°]", "Sn": "6 Cl (2 at 2.40 and 4 at 2.48 Å) [SnCl₆ octahedron]", "H": "1 Cl at 1.34 Å, facing 1 Cl at 2.05 Å (Cl–H···Cl 180°)", "Cl1": "1 H at 2.05 Å (bonded to another atom) and 1 Sn at 2.40 Å", "Cl2": "1 H at 1.34 Å and 1 Pb at 3.02 Å", "Cl3": "1 Sn at 2.48 Å and 1 Pb at 2.87 Å (Sn–Cl–Pb 96°)"}, "shortest_distances_of_other_pairs_Å": {"Pb–Sn": 3.99}, "lowest_mixture_of_other_formulas": [{"formula": "SnCl4", "space_group": "P2_1/c", "share_of_atoms": 0.417, "formation_energy_eV_per_atom": -1.183, "structure_is_from": "the Materials Project"}, {"formula": "HCl", "space_group": "Cmc2_1", "share_of_atoms": 0.333, "formation_energy_eV_per_atom": -0.632, "structure_is_from": "the Materials Project"}, {"formula": "PbCl2", "space_group": "Pnma", "share_of_atoms": 0.25, "formation_energy_eV_per_atom": -1.464, "structure_is_from": "the Materials Project"}], "energy_above_that_mixture_meV_per_atom": 18}, "structure": {"cell": {"a": 10.275, "b": 7.369, "c": 7.973, "beta": 95.19}, "sites": [["Pb", "2a", 0, 0, 0], ["Sn", "2c", 0, 0, 0.5], ["H", "4i", 0.268, 0, 0.7879], ["Cl", "4i", 0.235, 0, 0.5299], ["Cl", "4i", 0.2885, 0, 0.9561], ["Cl", "8j", 0.0008, 0.2405, 0.7174]], "relaxed_in": "r²SCAN+rVV10", "before_relaxation": {"source": "a calculated one from the Alexandria database", "space_group": "P-1", "cell": {"a": 6.873, "b": 7.108, "c": 8.09, "alpha": 88.73, "beta": 86.51, "gamma": 87.59}, "sites": [["Pb", "1a", 0, 0, 0], ["Sn", "1b", 0, 0, 0.5], ["H", "2i", 0.2459, 0.6851, 0.7637], ["Cl", "2i", 0.1871, 0.1672, 0.7038], ["Cl", "2i", 0.2178, 0.7203, 0.5245], ["Cl", "2i", 0.2223, 0.1224, 0.2694], ["Cl", "2i", 0.2644, 0.6618, 0.9287]]}}, "notes_on_the_results": {"notes": ["DFT reaches this structure both by itself and after a learned potential has taken the relaxation's first steps. No distortion of lower symmetry was looked for, except any that an order of spins or orbitals brings, so the crystal may be unstable against one.", "The crystal's relaxation began in space group P-1 with 12 atoms in the primitive cell, and ended within 0.03 Å of the higher symmetry of space group C2/m.", "The strongest bonds, judged by their lengths, form chains, and the shortest contact between those is H–Cl at 3.15 Å. Between atoms other than H it is Cl–Cl at 3.55 Å.", "The formation energy is relative to fcc Pb, grey Sn, H₂ molecules and Cl₂ molecules.", "No moments survive from a start with parallel spins.", "The band gap is indirect, from a point near k = (0.02, 0.4, −0.5) to a point near k = (0.73, 0, 0.03). The least direct gap lies at the zone-boundary point k = (0, 0, 0.5). Here k is in the reciprocal axes of the conventional cell."]}, "run_times": {"relaxation_and_ground_state": ["The learned potential PET-MAD, first guess at the structure, which DFT may not use (12 atoms): 11 s on 4 vCPUs (AMD EPYC).", "r²SCAN+rVV10 single point, 2 runs (12 atoms, 36 k-points, spin-polarised): 9 to 12 s each on 16 vCPUs (Intel Xeon).", "r²SCAN+rVV10 single point (12 atoms, 24 k-points): 18 s on 4 vCPUs (Intel Xeon).", "r²SCAN+rVV10 relaxation, 5 runs (12 atoms): from 5 s (36 k-points, 2 steps) to 25 s (36 k-points, 12 steps) on 16 vCPUs, summing to 73 s.", "r²SCAN+rVV10 single point with band energies, 2 runs (12 atoms, 36 k-points): 8 s (bands at 69 k-points) and 9 s (bands at 156 k-points) on 16 vCPUs (Intel Xeon).", "r²SCAN+rVV10 single point with band energies (12 atoms, 36 k-points, bands at 15 k-points): 25 s on 4 vCPUs (Intel Xeon).", "r²SCAN+rVV10+SOC single point with band energies (12 atoms, 24 k-points, bands at 14 k-points): 9 s on 16 vCPUs (Intel Xeon).", "Together these used 36 vCPU-minutes."]}}